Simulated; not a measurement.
{"formula": "Y4RhIn3", "space_group": "P4/mmm", "property": "relaxed structure and formation energy", "method": {"name": "r²SCAN", "program": "dft", "known_error": "On alloys and other crystals with few anions or none in our tests, it missed measured formation enthalpies by 0.05 eV per atom and volumes by 1.5% on average. Its competing phases and elements may have used any of our builds. Put on one zero, their energies agreed within 0.13 meV per atom in nine of ten, but about one magnetic run in fifty ended in another state."}, "notes": ["A learned potential took the relaxation's first steps, and DFT finished it. No distortion of lower symmetry was looked for, except any that an order of spins or orbitals brings, so the crystal may be unstable against one.", "The hull is built from a list of measured and predicted phases of these elements, in the same method. Most of those were relaxed by a learned potential and then loosely by DFT, which in a few left the potential's cell as it was.", "In our tests the cohesive energies of 22 transition metals missed by 0.4 eV per atom on average, and a compound carries its elements' errors in proportion.", "The states at the Fermi level are averaged over about 0.1 eV.", "A label such as Y1 counts that element's sites, in the structure's order.", "The formation energy is relative to hcp Y (ferromagnetic in r²SCAN, unlike the real metal; the moments lower that metal by about 40 meV per Y atom), fcc Rh and tetragonal In.", "Our list of phases has no other structure of this formula, so none was compared."], "caution": "Some of these results are doubtful; see the notes after them.", "structure": {"cell": {"a": 3.462, "c": 16.586}, "sites": [["Y", "2g", 0, 0, 0.101], ["Y", "2g", 0, 0, 0.3678], ["Rh", "1c", 0.5, 0.5, 0], ["In", "1d", 0.5, 0.5, 0.5], ["In", "2h", 0.5, 0.5, 0.237]], "relaxed_in": "r²SCAN", "before_relaxation": {"source": "a calculated one from the Alexandria database", "space_group": "P4/mmm", "cell": {"a": 3.546, "c": 15.95}, "sites": [["Y", "2g", 0, 0, 0.1031], ["Y", "2g", 0, 0, 0.3686], ["Rh", "1c", 0.5, 0.5, 0], ["In", "1d", 0.5, 0.5, 0.5], ["In", "2h", 0.5, 0.5, 0.238]]}}, "values": {"formation_energy_eV_per_atom": -0.678, "energy_above_hull_meV_per_atom": 50, "cohesive_energy_eV_per_atom": 4.32, "band_gap_eV": 0.0, "states_at_fermi_level_per_eV_per_atom": 0.49, "unenhanced_sommerfeld_coefficient_mJ_per_K2_per_mol_of_atoms": 1.17, "density_g_per_cm3": 6.71, "volume_Å3_per_atom": 24.85, "magnetic_order": "antiferromagnetic", "kind_of_order_is_decided_in_this_method": false, "net_moment_μB_per_formula_unit": 0.0, "dimensions_of_bonding": 3, "is_polar": false, "nearest_neighbours_Å": {"Y–Rh": 2.97, "Y–In": 3.27}, "neighbours": {"Y1": "4 Rh at 2.97 Å, 4 In at 3.33 Å and 5 Y (1 at 3.35 and 4 at 3.46 Å)", "Y2": "8 In (4 at 3.27 and 4 at 3.29 Å) and 4 Y at 3.46 Å [cuboctahedron]", "Rh": "8 Y at 2.97 Å and 4 Rh at 3.46 Å", "In1": "8 Y at 3.29 Å and 4 In at 3.46 Å [cuboctahedron]", "In2": "8 Y (4 at 3.27 and 4 at 3.33 Å) and 4 In at 3.46 Å"}, "shortest_distances_of_other_pairs_Å": {"Rh–In": 3.93}, "lowest_mixture_of_other_formulas": [{"formula": "Y11Rh4In9", "space_group": "Cmmm", "share_of_atoms": 0.706, "formation_energy_eV_per_atom": -0.78, "structure_is_from": "Alexandria"}, {"formula": "Y3In2", "space_group": "I4/mcm", "share_of_atoms": 0.268, "formation_energy_eV_per_atom": -0.592, "structure_is_by_analogy": true}, {"formula": "Y21Rh10In4", "space_group": "I4/mcm", "share_of_atoms": 0.026, "formation_energy_eV_per_atom": -0.734, "structure_is_by_analogy": true}], "energy_above_that_mixture_meV_per_atom": 50}, "notes_on_the_results": {"notes": ["The magnetic order is undecided, since the lowest states are too close to rank with confidence. DFT often gives a metal weak moments that the real one lacks, so this one's may not be real."]}, "run_times": {"relaxation_and_ground_state": ["The learned potential PET-MAD, first guess at the structure, which DFT may not use (8 atoms): 13 s on 4 vCPUs (AMD EPYC).", "r²SCAN single point, 14 runs: from 10 s (8 atoms, 196 k-points, light settings) to 54 s (16 atoms, 98 k-points, spin-polarised, light settings) on 4 vCPUs (AMD EPYC), summing to 7.5 min.", "r²SCAN single point, 4 runs (16 atoms, 128 k-points, spin-polarised, light settings): 16 to 24 s each on 16 vCPUs (AMD EPYC), summing to 80 s.", "r²SCAN relaxation (8 atoms, 256 k-points, spin-polarised, 5 steps): 16 s on 16 vCPUs (AMD EPYC).", "r²SCAN single point with band energies (8 atoms, 484 k-points, bands at 126 k-points, spin-polarised): 23 s on 16 vCPUs (AMD EPYC).", "Together these used 62 vCPU-minutes."]}}